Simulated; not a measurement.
{"formula": "VSeS", "space_group": "R-3m", "property": "relaxed structure and formation energy", "method": {"name": "r²SCAN+rVV10", "program": "dft", "known_error": "On layered crystals in our tests, it missed measured formation enthalpies by 0.08 eV per atom and volumes by 1.9% on average. Its competing phases and elements may have used any of our builds. Put on one zero, their energies agreed within 0.13 meV per atom in nine of ten, but about one magnetic run in fifty ended in another state."}, "notes": ["A learned potential took the relaxation's first steps, and DFT finished it. No distortion of lower symmetry was looked for, except any that an order of spins or orbitals brings, so the crystal may be unstable against one.", "The hull is built from a list of measured and predicted phases of these elements, in the same method. Most of those were relaxed by a learned potential and then loosely by DFT, which in a few left the potential's cell as it was.", "In our tests the cohesive energies of 22 transition metals missed by 0.4 eV per atom on average, and a compound carries its elements' errors in proportion.", "The states at the Fermi level are averaged over about 0.1 eV.", "The formation energy is relative to bcc V, trigonal Se and orthorhombic S₈.", "Our list of phases has no other structure of this formula, so none was compared.", "Without a U, r²SCAN+rVV10 can turn an insulating sulfide or selenide with moments into a metal, as r²SCAN did GaV₄S₈ in our tests, though most such metals had no gap in HSE06 either.", "r²SCAN+rVV10 can give a metal moments that are too large, or that the real one lacks, and can choose the wrong order."], "caution": "Some of these results are doubtful; see the notes after them.", "structure": {"cell": {"a": 3.328, "c": 36.158}, "sites": [["V", "6c", 0, 0, 0.0769], ["Se", "6c", 0, 0, 0.2119], ["S", "6c", 0, 0, 0.3731]], "relaxed_in": "r²SCAN+rVV10", "before_relaxation": {"source": "a calculated one from the Alexandria database", "space_group": "C2/m", "cell": {"a": 5.672, "b": 3.275, "c": 13.316, "beta": 98.55}, "sites": [["V", "4i", 0.0814, 0, 0.2312], ["Se", "4i", 0.2084, 0, 0.6439], ["S", "4i", 0.3778, 0, 0.1255]]}}, "values": {"formation_energy_eV_per_atom": -0.944, "energy_above_hull_meV_per_atom": 43, "cohesive_energy_eV_per_atom": 4.51, "band_gap_eV": 0.0, "states_at_fermi_level_per_eV_per_atom": 0.32, "unenhanced_sommerfeld_coefficient_mJ_per_K2_per_mol_of_atoms": 0.76, "density_g_per_cm3": 4.65, "volume_Å3_per_atom": 19.27, "magnetic_order": "ferromagnetic", "kind_of_order_is_decided_in_this_method": false, "net_moment_μB_per_formula_unit": 1.04, "dimensions_of_bonding": 2, "is_polar": false, "nearest_neighbours_Å": {"V–S": 2.34, "V–Se": 2.51}, "neighbours": {"V": "3 S at 2.34 Å and 3 Se at 2.51 Å [VS₃Se₃ octahedron, angles 83 to 93°]", "Se": "3 V at 2.51 Å", "S": "3 V at 2.34 Å"}, "shortest_distances_of_other_pairs_Å": {"V–V": 3.33}, "lowest_mixture_of_other_formulas": [{"formula": "V3S4", "space_group": "C2/m", "share_of_atoms": 0.583, "formation_energy_eV_per_atom": -1.323, "structure_is_from": "the Materials Project"}, {"formula": "V2Se9", "space_group": "C2/c", "share_of_atoms": 0.379, "formation_energy_eV_per_atom": -0.471, "structure_is_from": "the Materials Project"}, {"formula": "V5Se8", "space_group": "C2/m", "share_of_atoms": 0.037, "formation_energy_eV_per_atom": -0.987, "structure_is_from": "the Materials Project"}], "energy_above_that_mixture_meV_per_atom": 43}, "notes_on_the_results": {"notes": ["The crystal's relaxation began in space group C2/m with 6 atoms in the primitive cell, and ended within 0.03 Å of the higher symmetry of space group R-3m.", "Through its 3 Se and 3 S, V shares edges with 6 V.", "The strongest bonds, judged by their lengths, form layers, and the shortest contact between those is S–S at 3.46 Å.", "The magnetic order is undecided, since the lowest states are too close to rank with confidence."]}, "run_times": {"relaxation_and_ground_state": ["The learned potential PET-OMat, first guess at the structure, which DFT may not use (6 atoms): 13 s on 4 vCPUs (AMD EPYC).", "r²SCAN+rVV10 single point, 2 runs (6 atoms): 9 s (80 k-points, spin-polarised) and 12 s (432 k-points, light settings) on 4 vCPUs (AMD EPYC).", "r²SCAN+rVV10 single point, 22 runs (spin-polarised, light settings): from 7 s (6 atoms, 432 k-points) to 19 s (24 atoms, 108 k-points) on 16 vCPUs (AMD EPYC), summing to 4.0 min.", "r²SCAN+rVV10 relaxation, 9 runs: from 12 s (6 atoms, 363 k-points, 8 steps) to 1.8 min (24 atoms, 96 k-points, spin-polarised, 9 steps) on 16 vCPUs, summing to 6.3 min.", "r²SCAN+rVV10 single point with band energies (6 atoms, 900 k-points, bands at 551 k-points, spin-polarised): 26 s on 16 vCPUs (AMD EPYC).", "Together these used 2.9 vCPU-hours."]}}